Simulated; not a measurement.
{"fragment": "C2", "formula": "C2", "face": "CoSi₂(110)", "about": "Part of a network of reactions for the thermal atomic layer deposition of CoSi2 on itself. The slab was cut from the crystal at rev-vdW-DF2's lattice (a = 5.349 Å), and is 7.6 Å thick, with its lowest 60% of atoms held and Co and Si outermost. In rev-vdW-DF2 its surface energy is 16% above that of the lowest face that was tried, (111), at chemical potentials midway between those of the film's equilibria with its two neighbouring solids. In rev-vdW-DF2's tests of this slab with Cl, CO and an adatom, a finer k-mesh than the energies' moved an energy of adsorption by up to 0.03 eV (1.8%), a wider cell (where the site was the same) by 0.02 eV (1.3%), and more held layers by 0.03 eV (1.8%), where the percentages are of those energies' mean size.", "method": "Plane-wave PAW DFT. rev-vdW-DF2 made the structures and vibrations, from starts that learned potentials proposed, and r²SCAN+rVV10, optB88-vdW and RPBE are single points on those structures. optB88-vdW is close kin to rev-vdW-DF2, so their agreement shows little, and RPBE has no dispersion, so it binds large fragments too weakly. A star marks what is adsorbed. Each fragment is alone in its cell on a clean face, where a film that grows is crowded and rough. Energies are electronic, with no zero-point energy unless they say so. The slab is Co30Si60, with its lowest 54 atoms held, in a cell of 1.21 nm² by 22.5 Å, with a dipole correction. Its k-mesh is 2×2 shifted for structures and 3×3 shifted for energies, which are extrapolated from a Gaussian smearing of 0.2 eV. Each energy had a search for lower electronic states. rev-vdW-DF2's also tested for a magnet, and the other methods have spin only where it found one. Free molecules and solids were relaxed in rev-vdW-DF2 too, in cells and meshes of their own, and each method has one cutoff for them and the slab. Atoms count as bonded within 1.22 times the sum of their covalent radii plus 0.1 Å, and hollows of different stacking aren't told apart. Wavenumbers are with the slab held still, so by the reduced mass the stretch of a bond to one of its atoms is too low, by up to about half where that atom is much the lighter.", "search": "The learned potential PET-MAD relaxed 40 starts, which were made by docking it at random sites. It then tried 16 changes to the lowest. Another learned potential relaxed 48 more starts. DFT relaxed 3 of the proposed structures.", "known_errors": ["Against 9 binding energies of H, O and small molecules on Ru, Rh and Ir, derived from measurements, the mean absolute error was 0.33 eV (29% of the mean size) in rev-vdW-DF2, 0.49 (43%) in r²SCAN+rVV10, 0.33 (29%) in optB88-vdW and 0.29 (25%) in RPBE. In rev-vdW-DF2, all of them were too strong. RPBE's error is mostly that of NH₃ and two alkanes, which it binds too weakly or not at all. In rev-vdW-DF2, 7 differences between them of over 0.2 eV (0.61 on average) were 25% off, and 100% had the right sign. So rev-vdW-DF2 missed our pass mark (0.2 eV and 25%, with differences under 50% off and 85% right in sign). Trends between faces are barely tested. No measured case had a halogen, a precursor or a large ligand, or was on Mo or a compound.", "No measured case had B, Si, P, a bare cluster or a C–C scission, and the error in an energy of formation grows with each atom.", "A random 75 early fragments were searched again, about three times as hard and from another seed. In rev-vdW-DF2 that found a state over 0.1 eV lower (3% of a mean formation energy) in 6 of them, by at most 0.8 eV. The larger ones among them had had about 50 to 65 starts on PET-MAD, where later ones have 112."], "formation_energy_eV": {"reaction": "2 CH4(g) → C2* + 4 H2(g)", "rev-vdW-DF2": 3.81, "r²SCAN+rVV10": 3.99, "optB88-vdW": 3.76, "RPBE": 4.38, "range": "0.62 eV, 16% of their mean size (0.23 eV without RPBE)", "signs": "agree"}, "formation_energy_per_atom_eV": {"rev-vdW-DF2": 1.91, "r²SCAN+rVV10": 1.99, "optB88-vdW": 1.88, "RPBE": 2.19}, "in_rev-vdW-DF2": {"bonded": "C to 1 Co and 1 Si (×2)", "bonds_to_the_slab_Å": {"C1–Si(s)": [1.83], "C1–Co(s)": [2.06], "C2–Si(s)": [1.83], "C2–Co(s)": [2.06]}, "own_bonds_Å": {"C1–C2": 1.28}, "bader_charge_e": -1.73, "bader_charges_e": {"C1": -0.86, "C2": -0.86}, "work_function_eV": {"clean": 5.09, "with_it": 5.2}, "d_band_centre_of_the_bonded_atoms_when_clean_eV": -1.17, "largest_move_of_a_slab_atom_Å": 0.23, "wavenumbers_cm-1": "244 300 397 449 597 1741", "poses_and_their_eV_above_it_on_the_structures_mesh": [["C to 1 Co and 1 Si (×2)", 0.0], ["C to 1 Co and 2 Si (×2)", 0.22], ["C to 2 Si; C to 1 Co and 1 Si", 0.23]], "structure_Å": "C1 0.00 0.00 1.25; C2 -0.43 1.21 1.25; Co(s) 1.19 1.10 -0.01; Si(s) 0.64 -1.28 0.11; Si(s) -0.74 2.61 0.11"}, "run_times": ["a search for a fragment's poses with the learned potential PET-MAD (92 atoms): 210 s on 16 vCPUs (AMD EPYC).", "relaxations with a learned potential, and not DFT (92 atoms): 9 s on one shared H100.", "rev-vdW-DF2 relaxation of a slab, 4 runs (90 to 92 atoms): 25 to 205 s each on 16 vCPUs (AMD EPYC, Intel Xeon).", "rev-vdW-DF2 single point on a slab, with a search for lower electronic states, 3 runs (90 to 92 atoms): 28 to 434 s each on 16 vCPUs (AMD EPYC, Intel Xeon).", "r²SCAN+rVV10 single point on a slab, with a search for lower electronic states, 2 runs (90 to 92 atoms): 197 to 234 s each on 16 vCPUs (Intel Xeon).", "optB88-vdW single point on a slab, with a search for lower electronic states, 2 runs (90 to 92 atoms): 46 to 117 s each on 16 vCPUs (Intel Xeon).", "RPBE single point on a slab, with a search for lower electronic states, 2 runs (90 to 92 atoms): 36 to 50 s each on 16 vCPUs (AMD EPYC, Intel Xeon).", "rev-vdW-DF2 force constants of an adsorbate by finite differences in the DFT code (92 atoms): 207 s on 16 vCPUs (AMD EPYC)."]}